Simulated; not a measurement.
{"formula": "Pr5C2Cl9", "space_group": "P-1", "property": "refractive index and optical absorption", "method": {"name": "r²SCAN by independent particles, moved to HSE06's gap, without excitons, local fields, phonons or spin–orbit coupling", "program": "our DFT code"}, "notes": ["Local fields, which are strong in a molecule or a molecular ion, would lower the index most along its bonds, and can halve the birefringence. The 4f electrons of Pr are held in the core, so every transition from or to them is missing, and the real crystal can absorb light below these onsets.", "The onsets share the error of HSE06's gap. In our tests on six semiconductors with 4f electrons in the core, HSE06's gap was narrower than the measured one, mostly an edge of absorption, by 0.35 eV on average and by up to 0.6.", "Coordinates of k are in the reciprocal axes of the conventional cell.", "The remaining notes are on the crystal's structure and ground state.", "Pr is calculated as trivalent, with its 4f electrons held in the core, so their moment and levels are left out. Its PAW file is pslibrary's, regenerated with an added f projector that was set by agreement with VASP.", "The gap of a halide in r²SCAN is typically 25 to 35% too narrow, by our tests."], "values": {"refractive_index_at_long_wavelengths": 2.3, "electronic_permittivity": 5.28, "refractive_index_at_589_nm": 2.66, "refractive_index_at_589_nm_by_polarisation": {"at 50° from b": 2.39, "at 20° from a": 2.45, "nearly perpendicular to the ab plane": 3.07}, "birefringence_at_long_wavelengths": 0.295, "birefringence_at_589_nm": 0.685, "abbe_number": null, "onset_of_direct_absorption_at_1_per_μm_eV": 2.29, "onset_above_band_gap_eV": 0.06, "onset_of_direct_absorption_at_10_per_μm_eV": 2.44, "direct_absorption_at_589_nm_per_μm": 0, "efficiency_of_an_ideal_solar_cell_0.5_μm_thick_by_direct_absorption_percent": 16.3}, "structure": {"cell": {"a": 8.578, "b": 8.668, "c": 12.06, "alpha": 84.41, "beta": 85.12, "gamma": 61.18}, "sites": [["Pr", "2i", 0.102, 0.2033, 0.5029], ["Pr", "2i", 0.1334, 0.7697, 0.7694], ["Pr", "2i", 0.2036, 0.1858, 0.9966], ["Pr", "2i", 0.2273, 0.429, 0.243], ["Pr", "2i", 0.3943, 0.9027, 0.2812], ["C", "2i", 0.1406, 0.1997, 0.3097], ["C", "2i", 0.1697, 0.1903, 0.1908], ["Cl", "1a", 0, 0, 0], ["Cl", "1f", 0.5, 0, 0.5], ["Cl", "2i", 0.0804, 0.8414, 0.2714], ["Cl", "2i", 0.1626, 0.3655, 0.7595], ["Cl", "2i", 0.1776, 0.5516, 0.0058], ["Cl", "2i", 0.2174, 0.8303, 0.5323], ["Cl", "2i", 0.2196, 0.46, 0.4777], ["Cl", "2i", 0.4007, 0.9053, 0.7766], ["Cl", "2i", 0.4573, 0.8274, 0.0524], ["Cl", "2i", 0.489, 0.4827, 0.7306]], "relaxed_in": "r²SCAN", "starting_structure": "a measured one from the Crystallography Open Database"}, "ground_state": {"method": "r²SCAN", "program": "our DFT code", "energy_above_hull_meV_per_atom": 0, "magnetic_order_without_4f_moments": "none"}, "notes_on_the_results": {"notes": ["Every transition is moved up by 0.43 eV, which makes the least direct gap 2.25 eV, as in HSE06. That is also its band gap, to within 0.02 eV.", "The transition across r²SCAN's least direct gap, at the zone-boundary point k = (0.5, 0.5, 0), is forbidden or nearly so: its Kane energy 2|p|²/m is under 0.01 eV. No transition at that point up to 3.0 eV higher has a mean Kane energy of 1 eV.", "Some polarisation reaches 1 per μm at 2.28 eV, and at 2.50 eV all of them do, a spread of 0.22 eV. The first polarisation lies at 11° from c and the last at 56° from a, 81° apart.", "Up to 9 eV, the mean ε₂, smoothed, has peaks of 5.1 at 3.0 eV and 7.0 at 8.3 eV.", "The mean index rises by 0.4183 from 656 to 486 nm, for an Abbe number of 4.0, which doesn't count, since the crystal absorbs at or near those wavelengths.", "Sunlight (AM1.5G) offers 10.0 mA/cm² above the band gap of 2.24 eV, of which a film 500 nm thick on a mirror, with no reflection at its front, absorbs 9.1. With only the radiative loss of a perfect absorber with that gap, a film's efficiency would be 16.3%."], "on_the_method": {"known_error": "We have no test with 4f electrons held in the core, and in our tests on 54 other crystals with direct gaps over 1.2 eV, it missed the refractive index measured below the gap by 3% on average."}}, "run_times": {"this_property": ["Our DFT code, HSE06 single point with band energies (32 atoms, 12 k-points, bands at 7 k-points): 10 min on 32 vCPUs (AMD EPYC).", "Our DFT code, r²SCAN single point with independent-particle optics, 2 runs (32 atoms, 32 k-points): 41 s (1 k-point for the optics, 105 empty bands) and 22 min (193 empty bands) on 16 vCPUs (AMD EPYC).", "Together these used 11 vCPU-hours."]}}